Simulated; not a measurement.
{"formula": "NbVFe2", "space_group": "P4/mmm", "property": "plasma frequency and Fermi velocity", "method": {"name": "r²SCAN", "program": "The DFT code and BoltzTraP2 26.3.1", "known_error": "In our tests on 28 metals, its plasma frequencies missed the measured ones by 13% in the median and were mostly too high, most of all in the magnets Fe and FeSn, at 1.7 and 2.6 times the measured."}, "notes": ["BoltzTraP2 interpolated the bands from 5796 irreducible k-points. The sums over the Fermi surface are at 300 K, without spin–orbit coupling. The plasma frequency is Drude's, unscreened. All electrons are taken to have one mean free path λ, which isn't calculated. Correlations that make electrons heavier are left out.", "These are the figures of the magnetic order that is given, and can change much with that order.", "The remaining notes are on the crystal's structure and ground state.", "r²SCAN puts the magnetic metals Cr, Fe and Co too low in energy beside many of their compounds, so one that has been made can seem unstable, most of all where that element is among its competing phases.", "r²SCAN can give a metal moments that are too large, or that the real one lacks, and can choose the wrong order."], "structure": {"cell": {"a": 2.959, "c": 6.239}, "sites": [["Nb", "1a", 0, 0, 0], ["V", "1b", 0, 0, 0.5], ["Fe", "2h", 0.5, 0.5, 0.2742]], "relaxed_in": "r²SCAN", "starting_structure": "a calculated one from the Alexandria database"}, "values": {"plasma_frequency_eV": 4.93, "rms_fermi_velocity_1e5_m_per_s": 4.1, "resistivity_times_mean_free_path_1e-16_ohm_m2": 8.81, "lowest_plasma_frequency_eV": 4.12, "highest_plasma_frequency_eV": 5.29, "resistivity_times_mean_free_path_along_best_axis_1e-16_ohm_m2": 7.75, "resistivity_times_mean_free_path_along_worst_axis_1e-16_ohm_m2": 12.1, "spin_polarisation_of_current_percent": 31}, "ground_state": {"method": "r²SCAN", "program": "dft", "energy_above_hull_meV_per_atom": 103, "magnetic_order": "ferrimagnetic"}, "notes_on_the_results": {"notes": ["The plasma frequency is 5.29 eV in the ab plane and 4.12 along c, with a root mean square of 4.93.", "The resistivity times λ is 7.75 × 10⁻¹⁶ Ω m² in the ab plane and 12.1 along c, with a harmonic mean of 8.81.", "The mean plasma frequency is 3.99 eV for the majority spin and 2.91 eV for the minority spin, which add in squares. In these sums the two spins have 0.41 and 0.35 states per eV and atom, with root-mean-square velocities of 4.49 and 3.57 × 10⁵ m/s. With one relaxation time, the current's spin polarisation is 31%, in favour of the majority spin."]}, "run_times": {"this_property": ["r²SCAN single point with band energies, 15 runs (4 atoms, 3,872 k-points, spin-polarised): from 7 s (bands at 126 k-points) to 22 s (bands at 320 k-points) on 16 vCPUs, summing to 3.6 min.", "BoltzTraP2, band interpolation and Boltzmann transport, 4 runs (4 atoms, 11 bands): from 7 s (126 irreducible k-points) to 41 s (2,176 irreducible k-points) on 4 vCPUs (AMD EPYC), summing to 71 s.", "BoltzTraP2, band interpolation and Boltzmann transport (4 atoms, 11 bands, 5,796 irreducible k-points): 2.7 min on 32 vCPUs (AMD EPYC).", "Together these used 2.5 vCPU-hours."]}}